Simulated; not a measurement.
{"formula": "V2CAs", "space_group": "P6_3/mmc", "property": "sound speeds, the Debye temperature, and rough estimates of the thermal conductivity", "method": {"name": "Christoffel's equation for sound, starting from the crystal as relaxed in BEEF-vdW", "program": "VASP 6.6.1", "run_in": "BEEF-vdW", "by_quantity": ["Debye temperature, longitudinal speed of sound, transverse speed of sound: BEEF-vdW, from the elastic constants"], "in_general": "The elastic constants, from strained cells in the ground state's own method, give the speeds and the Debye temperature. Cahill's model gives the conductivity of a glass, and Slack's formula a rough one for the crystal, with no scattering calculated and the anharmonicity guessed from Poisson's ratio. In our test on 51 measured crystals, with r²SCAN's elastic constants, Slack's was typically off by a factor of 2.6, either way. The ground state's own program gives the stresses. Our own scripts fit the elastic constants to them, and apply the published formulas."}, "values": {"longitudinal_sound_speed_of_a_polycrystal_in_km/s": 7.29, "shear_sound_speed_of_a_polycrystal_in_km/s": 4.16, "Debye_mean_of_the_sound_speeds_in_km/s": 4.58, "highest_sound_speed_in_any_direction_in_km/s": 7.76, "lowest_sound_speed_in_any_direction_in_km/s": 3.44, "acoustic_impedance_of_a_polycrystal_in_MRayl": 47.8, "Debye_temperature_from_the_elastic_constants_in_K": 597, "least_lattice_thermal_conductivity_at_300_K_by_Cahill's_model_in_W/(m_K)": 1.31, "lattice_thermal_conductivity_at_300_K_by_Slack's_formula_in_W/(m_K)": null}, "structure": {"cell": {"a": 3.112, "c": 11.399}, "sites": [["V", "4f", "1/3", "2/3", 0.5911], ["C", "2a", 0, 0, 0], ["As", "2c", "1/3", "2/3", 0.25]], "relaxed_in": "BEEF-vdW", "starting_structure": "a calculated one from the Materials Project"}, "notes_on_the_results": {"notes": ["Sound, from the elastic constants by VASP's BEEF-vdW: in a polycrystal 7.29 km/s lengthwise and 4.16 in shear, from a bulk modulus of 197 GPa, a shear modulus of 114 GPa and a density of 6.56 g/cm³. Its acoustic impedance is 47.8 MRayl.", "The three waves' speeds in km/s are 6.91, 4.96 and 3.94 along a; 6.87, 4.96 and 4.96 along c. Over all directions they range from 3.44 to 7.76.", "Debye temperature: 597 K, from a mean speed of 4.58 km/s, which is over the single crystal's directions and weights the slowest waves most.", "Cahill's model gives 1.31 W/(m K) at 300 K for the conductivity that its lattice would have as a glass, which is roughly the least that it could have.", "In BEEF-vdW it is a metal, whose electrons carry and scatter heat, so Slack's estimate is left out."]}, "run_times": {"this_calculation": ["The learned potential PET-OMat, finite-difference Hessian to precondition DFT's relaxation, 4 runs (8 atoms): 8 to 9 s each on 4 vCPUs (Intel Xeon), summing to 34 s.", "VASP, BEEF-vdW relaxation in a fixed cell for the elastic constants, 4 runs (8 atoms, 2,904 k-points): from 5.2 min (2 steps) to 61 min (4 steps) on 16 vCPUs, summing to 1.7 h.", "Together these used 28 vCPU-hours."]}}